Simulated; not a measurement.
{"formula": "Ti3PdPt2In2Al", "space_group": "Amm2", "property": "orbital make-up of the electronic states", "method": {"name": "r²SCAN, with Löwdin's projections of the states", "program": "our DFT code", "known_error": "In our tests on 61 crystals, our DFT code and VASP agreed within 0.05 eV on a centre and 1 point on a share nine times in ten, but another choice of orbitals often changes a share by 10 to 60% of itself, and typically moves a centre by 0.1 eV, or by 0.3 for an early metal's d and 0.7 for a metal's p."}, "notes": ["Our DFT code projects the states on free atoms' orbitals, made orthogonal by Löwdin's method, and our own script averages over energy, so counts and shares are approximate.", "A shell's centre is the mean energy of the middle 80% of its filled states, over all its element's atoms, and its marks are the means around their 10% and 90% points. Its count includes its share of the bonds, so a formally empty shell has one too.", "Energies are from the Fermi level, and states are counted down to −12 eV, or −17 for Ti 3d, In 5s, In 5p and Al 3p. A shell may have gaps between its marks, so its centre is a mean and needn't be a level. Weight in a distant band can pull a mark far out, and the centre too.", "Densities of states are of both spins, and are converged to about 5%, except beside narrow peaks and in dips. Those at the Fermi level are averaged over about 0.1 eV, so beside a steep edge they take in its tail.", "The rest of the states lies in shells that aren't named, such as most elements' outer s, or in no orbital, as between the atoms. Most metals' empty p shells aren't projected on, so their neighbours' counts and shares take in part of that weight.", "These states are calculated without spin–orbit coupling, which would split In 5p and Pt 5d.", "The remaining notes are on the crystal's structure and ground state.", "r²SCAN can give a metal moments that are too large, or that the real one lacks, and can choose the wrong order."], "caution": "The crystal's structure or ground state is in some doubt; see the notes after the results.", "values": {"filled_shells": {"Ti 3d": {"electrons_per_atom": 2.8, "centre_eV": -2.05, "lower_mark_eV": -5.2, "upper_mark_eV": -0.4}, "Pd 4d": {"electrons_per_atom": 9.3, "centre_eV": -4.13, "lower_mark_eV": -5.5, "upper_mark_eV": -2.5}, "Pt 5d": {"electrons_per_atom": 8.9, "centre_eV": -4.07, "lower_mark_eV": -5.3, "upper_mark_eV": -2.4}, "In 5s": {"electrons_per_atom": 1.1, "centre_eV": -6.62, "lower_mark_eV": -9.0, "upper_mark_eV": -2.4}, "In 5p": {"electrons_per_atom": 2.5, "centre_eV": -3.39, "lower_mark_eV": -7.1, "upper_mark_eV": -0.8}, "Al 3p": {"electrons_per_atom": 2.4, "centre_eV": -3.48, "lower_mark_eV": -6.7, "upper_mark_eV": -0.8}}, "states_at_the_fermi_level_per_eV_per_atom": 0.2, "mean_states_per_eV_per_atom_in_ranges_from_the_fermi_level": {"−1.5 to 0 eV": 0.64, "−0.3 to 0 eV": 0.31, "0 to 0.3 eV": 0.31, "0 to 1.5 eV": 1.08}, "shares_at_the_fermi_level_percent": {"Ti 3d": 56, "Pt 5d": 21, "In 5p": 5, "Al 3p": 3, "Pd 4d": 3, "In 5s": 1, "the rest": 10}, "states_at_the_fermi_level_per_eV_per_atom_of_its_element": {"Ti 3d": 0.34, "Pd 4d": 0.051, "Pt 5d": 0.2, "In 5s": 0.012, "In 5p": 0.05, "Al 3p": 0.057}}, "structure": {"cell": {"a": 3.102, "b": 12.978, "c": 7.532}, "sites": [["Ti", "2a", 0, 0, 0], ["Ti", "4d", 0, 0.1909, 0.413], ["Pd", "2a", 0, 0, 0.582], ["Pt", "4e", 0.5, 0.1621, 0.1152], ["In", "4e", 0.5, 0.1399, 0.7495], ["Al", "2b", 0.5, 0, 0.3204]], "relaxed_in": "r²SCAN", "starting_structure": "a calculated one from the Open Quantum Materials Database"}, "ground_state": {"method": "r²SCAN", "program": "our DFT code", "energy_above_hull_meV_per_atom": 30, "magnetic_order": "antiferromagnetic", "kind_of_order_is_decided_in_this_method": false}, "notes_on_the_results": {"notes": ["Within 1.5 eV of the Fermi level the density of states, per eV and atom and averaged over about 0.1 eV, is highest (1.66) at +1.05 eV. Within 1.5 eV of the Fermi level it is lowest (0.20) at the Fermi level.", "The remaining notes are on the crystal's structure and ground state.", "The magnetic order is undecided, since the lowest states are too close to rank with confidence."]}, "run_times": {"this_property": ["Our DFT code, r²SCAN single point with density of states (18 atoms, 165 k-points, 945-point k-mesh for the density of states, spin-polarised): 2.1 min on 16 vCPUs (AMD EPYC)."]}}